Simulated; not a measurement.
{"formula": "BaRhB", "space_group": "P4/nmm", "property": "magnetic ground state among collinear orders", "method": {"name": "r²SCAN+rVV10", "program": "dft", "known_error": "On metals with no moment on V to Ni or in an f shell in our tests, it told rightly whether a magnet has a net moment or is an antiferromagnet in 4 of 7, gave moments to 7 of 18 that have no magnetic order, and made weak magnets' moments several times too large. Its competing phases and elements may have used any of our builds. Put on one zero, their energies agreed within 0.13 meV per atom in nine of ten, but about one magnetic run in fifty ended in another state."}, "notes": ["The moments are spins alone, and a site's is that within a sphere whose radius is about 0.4 of its atom's shortest bond."], "caution": "Some of these results are doubtful; see the notes after them.", "structure": {"origin_choice": 2, "cell": {"a": 3.906, "c": 9.63}, "sites": [["Ba", "2c", 0.25, 0.25, 0.2851], ["Rh", "2a", 0.75, 0.25, 0], ["B", "2c", 0.25, 0.25, 0.9156]], "relaxed_in": "r²SCAN+rVV10", "starting_structure": "a calculated one from the Alexandria database"}, "values": {"magnetic_order": "antiferromagnetic", "kind_of_order_is_decided_in_this_method": true, "net_moment_μB_per_formula_unit": 0.0, "site_moments_μB": {"Ba": [0.08, -0.08]}, "list_of_orders": [{"order": "the ground state's order", "energy_meV_per_magnetic_atom": -32}, {"order": "parallel spins", "energy_meV_per_magnetic_atom": -3.4}, {"order": "no moments", "energy_meV_per_magnetic_atom": 0}]}, "ground_state": {"method": "r²SCAN+rVV10", "program": "dft", "energy_above_hull_meV_per_atom": 7}, "notes_on_the_results": {"notes": ["By their coarse meshes of k-points, the list's energies can be several meV off.", "Spins are parallel out to 3.91 Å, and opposed in all of the Ba–Ba pairs at 4.98 Å and in none at 5.52 Å. The spins form alternating (001) layers, 4.1 to 5.5 Å apart. Only some starts reach its moments, and DFT often gives such a metal moments that the real one lacks, so this one's may not be real.", "This is the lowest state found from eight collinear starts. The list's distances and energies, per Ba, are from rougher runs with fewer k-points, on the structure relaxed from parallel spins. With the two compared states relaxed and with the full k-points, this state lies 31 meV per Ba below the state without moments. The list leaves out further states, from −14.1 up."]}}